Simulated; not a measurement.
{"formula": "AgCo(SeO4)2", "space_group": "C2/m", "property": "infrared spectrum", "method": {"name": "r²SCAN+U (U = 2.3 eV on Co), from the harmonic vibrations at Γ and the Born charges, with those charges from Berry phases, and with the electronic permittivity in HSE06", "program": "dft", "known_error": "In our tests of r²SCAN on 200 measured infrared and Raman lines of 41 crystals, half of the frequencies were within 1.6% and nine in ten within 7%, soft ones worst, but no intensity was compared with a measurement; none of those tests was on a magnet."}, "notes": ["In our tests HSE06's electronic permittivity was 5% below the measured one in MnO, and 7 to 25% below PBEsol+U's in four oxides.", "By symmetry, the optical modes are 9Ag + 6Bg, seen in Raman spectra alone; and 7Au + 11Bu, seen in infrared spectra alone.", "Only a few kinds of bond are examined in naming a mode's motion, so it may also stretch others.", "The lines are at their harmonic, transverse frequencies. Stability away from Γ wasn't calculated. Intensities are areas, averaged over directions and for a mole of the formula as it's written. A relative one has the largest as 100, and is null where symmetry forbids the line. Brackets give the direction of the field that is absorbed. Only the main shares of the kinetic energy are given.", "The remaining notes are on the crystal's structure and ground state.", "r²SCAN+U can choose the wrong magnetic order, or give one to a crystal that really has none."], "caution": "Some of these results are doubtful; see the notes after them.", "values": {"infrared_active_lines": 18, "strongest_line_cm-1": 774, "its_intensity_km_per_mol": 1886, "total_intensity_km_per_mol": 6838, "highest_polar_longitudinal_frequency_cm-1": 918, "lines": [{"frequency_cm-1": 46, "symmetry": "Bg", "relative_intensity": null, "raman_active": true, "kinetic_energy": "O 81%, Se 19%"}, {"frequency_cm-1": 83, "symmetry": "Au (∥ b)", "relative_intensity": 2, "raman_active": false, "kinetic_energy": "Ag 69%, O 17%"}, {"frequency_cm-1": 111, "symmetry": "Au (∥ b)", "relative_intensity": 1, "raman_active": false, "kinetic_energy": "O 78%, Co 20%", "motion": "turns SeO₄ groups"}, {"frequency_cm-1": 114, "symmetry": "Ag", "relative_intensity": null, "raman_active": true, "kinetic_energy": "Se 57%, O 43%", "motion": "shifts SeO₄ groups"}, {"frequency_cm-1": 125, "symmetry": "Bu (⊥ b)", "relative_intensity": 0, "raman_active": false, "kinetic_energy": "Ag 51%, Co 23%, O 22%"}, {"frequency_cm-1": 158, "symmetry": "Bu (⊥ b)", "relative_intensity": 3, "raman_active": false, "kinetic_energy": "Ag 66%, Se 17%, O 16%"}, {"frequency_cm-1": 161, "symmetry": "Ag", "relative_intensity": null, "raman_active": true, "kinetic_energy": "Se 59%, O 41%", "motion": "shifts SeO₄ groups"}, {"frequency_cm-1": 162, "symmetry": "Bg", "relative_intensity": null, "raman_active": true, "kinetic_energy": "O 65%, Se 35%"}, {"frequency_cm-1": 167, "symmetry": "Au (∥ b)", "relative_intensity": 6, "raman_active": false, "kinetic_energy": "O 85%", "motion": "turns SeO₄ groups"}, {"frequency_cm-1": 200, "symmetry": "Au (∥ b)", "relative_intensity": 12, "raman_active": false, "kinetic_energy": "O 52%, Co 45%"}, {"frequency_cm-1": 213, "symmetry": "Bu (⊥ b)", "relative_intensity": 5, "raman_active": false, "kinetic_energy": "Co 75%"}, {"frequency_cm-1": 215, "symmetry": "Bg", "relative_intensity": null, "raman_active": true, "kinetic_energy": "O 100%", "motion": "turns SeO₄ groups"}, {"frequency_cm-1": 255, "symmetry": "Bu (⊥ b)", "relative_intensity": 3, "raman_active": false, "kinetic_energy": "Co 37%, O 26%, Ag 22%"}, {"frequency_cm-1": 288, "symmetry": "Ag", "relative_intensity": null, "raman_active": true, "kinetic_energy": "O 95%", "motion": "turns SeO₄ groups"}, {"frequency_cm-1": 334, "symmetry": "Bg", "relative_intensity": null, "raman_active": true, "kinetic_energy": "O 88%", "motion": "bends SeO₄ groups"}, {"frequency_cm-1": 337, "symmetry": "Bu (⊥ b)", "relative_intensity": 11, "raman_active": false, "kinetic_energy": "O 70%, Co 23%"}, {"frequency_cm-1": 343, "symmetry": "Ag", "relative_intensity": null, "raman_active": true, "kinetic_energy": "O 93%", "motion": "bends SeO₄ groups"}, {"frequency_cm-1": 347, "symmetry": "Au (∥ b)", "relative_intensity": 8, "raman_active": false, "kinetic_energy": "O 61%, Se 35%", "motion": "bends SeO₄ groups"}, {"frequency_cm-1": 363, "symmetry": "Bu (⊥ b)", "relative_intensity": 3, "raman_active": false, "kinetic_energy": "O 72%, Se 19%", "motion": "bends SeO₄ groups"}, {"frequency_cm-1": 380, "symmetry": "Bg", "relative_intensity": null, "raman_active": true, "kinetic_energy": "O 87%", "motion": "bends SeO₄ groups"}, {"frequency_cm-1": 382, "symmetry": "Au (∥ b)", "relative_intensity": 0, "raman_active": false, "kinetic_energy": "O 99%", "motion": "bends SeO₄ groups"}, {"frequency_cm-1": 399, "symmetry": "Ag", "relative_intensity": null, "raman_active": true, "kinetic_energy": "O 85%", "motion": "bends SeO₄ groups"}, {"frequency_cm-1": 416, "symmetry": "Bu (⊥ b)", "relative_intensity": 31, "raman_active": false, "kinetic_energy": "O 89%", "motion": "bends SeO₄ groups"}, {"frequency_cm-1": 475, "symmetry": "Bu (⊥ b)", "relative_intensity": 14, "raman_active": false, "kinetic_energy": "O 74%, Se 19%", "motion": "bends SeO₄ groups"}, {"frequency_cm-1": 479, "symmetry": "Ag", "relative_intensity": null, "raman_active": true, "kinetic_energy": "O 84%, Se 16%", "motion": "bends SeO₄ groups"}, {"frequency_cm-1": 724, "symmetry": "Bg", "relative_intensity": null, "raman_active": true, "kinetic_energy": "O 79%, Se 21%", "motion": "stretches Se–O antisymmetrically"}, {"frequency_cm-1": 774, "symmetry": "Au (∥ b)", "relative_intensity": 100, "raman_active": false, "kinetic_energy": "O 79%, Se 21%", "motion": "stretches Se–O antisymmetrically"}, {"frequency_cm-1": 789, "symmetry": "Bu (⊥ b)", "relative_intensity": 84, "raman_active": false, "kinetic_energy": "O 83%, Se 17%", "motion": "stretches Se–O antisymmetrically"}, {"frequency_cm-1": 793, "symmetry": "Ag", "relative_intensity": null, "raman_active": true, "kinetic_energy": "O 84%, Se 16%", "motion": "stretches Se–O antisymmetrically"}, {"frequency_cm-1": 818, "symmetry": "Bu (⊥ b)", "relative_intensity": 30, "raman_active": false, "kinetic_energy": "O 94%", "motion": "stretches Se–O"}, {"frequency_cm-1": 832, "symmetry": "Ag", "relative_intensity": null, "raman_active": true, "kinetic_energy": "O 94%", "motion": "stretches Se–O"}, {"frequency_cm-1": 870, "symmetry": "Bu (⊥ b)", "relative_intensity": 48, "raman_active": false, "kinetic_energy": "O 85%", "motion": "stretches Se–O antisymmetrically"}, {"frequency_cm-1": 878, "symmetry": "Ag", "relative_intensity": null, "raman_active": true, "kinetic_energy": "O 80%, Se 20%", "motion": "stretches Se–O antisymmetrically"}]}, "structure": {"cell": {"a": 8.235, "b": 5.525, "c": 7.002, "beta": 92.13}, "sites": [["Ag", "2a", 0, 0, 0], ["Co", "2c", 0, 0, 0.5], ["Se", "4i", 0.3514, 0, 0.2698], ["O", "4i", 0.2392, 0, 0.4572], ["O", "4i", 0.2542, 0, 0.0595], ["O", "8j", 0.0306, 0.2556, 0.7232]], "relaxed_in": "r²SCAN+U (U = 2.3 eV on Co)", "starting_structure": "a calculated one, made by putting other elements into a structure from the Materials Project or the Crystallography Open Database and relaxing it with the learned potential PET-OMat"}, "ground_state": {"method": "r²SCAN+U", "program": "dft", "energy_above_hull_meV_per_atom": 4, "magnetic_order": "antiferromagnetic"}, "notes_on_the_results": {"notes": ["The second strongest line, at 789 cm⁻¹, is 84% as strong as the strongest, so a small error could make them change places.", "The Born charges, as means over directions and each element's atoms, are 2.25 for Ag, 2.32 for Co, 4.12 for Se and −1.60 for O. A line's dipole needn't follow from the mean Born charges, since their principal values run from 1.89 to 2.82 for Ag, from 1.77 to 2.61 for Co and from −3.07 to −0.69 for O.", "The remaining notes are on the crystal's structure and ground state.", "The crystal has moments on Ag, which has no U, and in our tests on such compounds the gap in r²SCAN+U was typically a third of HSE06's."]}, "run_times": {"this_property": ["r²SCAN+U finite-difference Γ-point phonons with their ground state (24 atoms, 120 k-points, spin-polarised): 54 min on 16 vCPUs (Intel Xeon).", "r²SCAN+U single point with Berry-phase polarisation, 23 runs (24 atoms, 210 k-points, spin-polarised): 35 s to 6.1 min each on 16 vCPUs, summing to 72 min.", "HSE06 single point (24 atoms, 24 k-points, spin-polarised): 8.9 min on 16 vCPUs (Intel Xeon).", "HSE06 DFPT permittivity and Born charges with their ground state (24 atoms, 24 k-points, further k-points of its own for the field's response, spin-polarised): 10 min on 32 vCPUs (Intel Xeon).", "Together these used 41 vCPU-hours."]}}